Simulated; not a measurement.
{"what": "One Xe atom of 6.8 eV hits bare Pt(111), at 45° from the normal, as an ion from a plasma would", "aimed_at": "point 7 of an evenly scattered sequence, travelling at 305° from the x axis", "series": "Other records change one of the energy, the projectile, the angle, the aim and the surface.", "method": "Born–Oppenheimer dynamics on r²SCAN forces from plane-wave PAW DFT in VASP, at a cutoff of 400 eV, with the PAW files Pt and Xe_GW, the Γ point, Gaussian smearing of 0.2 eV and no dipole correction. Our script moved the atoms by velocity Verlet, with a varying time step. The slab was relaxed in r²SCAN, to forces of 0.02 eV/Å, and starts at rest, with no thermal or zero-point motion. The Xe arrives as a neutral atom with 6.8 eV far from the surface, and stands for an ion that has been neutralised on its way in. The atoms at the slab's back are on weak springs, with friction and a mass of at least 16 daltons, so that they take up the shock as a deep solid would. Atoms over 5.5 Å to the side of the first contact have a weaker friction, which takes up what would have spread sideways, unless the projectile has touched them or they're off their sites. Spin-polarised states are tried as atoms come loose, but only for H and for those with two or more unpaired electrons when free, and not always for fast ones, which can be taken out from 1 Å beyond a bond's length. If a trial's state is lower, and the atom or group that gains the moment is loose, that gets the difference back as motion, having been pulled back by too high a state. Otherwise the difference is lost. Whatever comes clear of the slab is taken out of the cell, and its energy is corrected for the rest of its way by calculating it and the slab apart. The run ends 60 fs after the last atom had 1 eV or was on its way out, or at a limit of time or steps. It goes on for up to 510 fs after the hardest collision while a halogen, or a projectile heavier than He, is driven in and most of the energy is potential, since it may then rebound. If a bond has changed, an atom other than H is over 2 Å from its place, or the slab has gained or lost an atom, it's then relaxed with its back held, which is a sudden quench.", "surface": "The slab was cut from the bulk crystal, with 5 atomic layers. The lowest 2 are held at the bulk's places. For this impact it was repeated sideways, to 2.33 times the area. The cell is Pt₁₄₀, over 187 Å², and 9.0 Å thick. Here only 28 atoms count as its back, and the rest are free.", "known_errors": "This is one trajectory, and no yield or mean. The first collision changes smoothly with the aim and the energy, but what leaves and what damage stays can change wholly with a shift of a few tenths of an Å, as a real surface's vibrations would bring. The surface is undamaged, where one under a plasma is soon disordered. The electrons stay in their ground state, so an ion's neutralisation energy and any heating of the electrons are left out. The usual cells' sizes and frictions were tested with the learned potential NEP89 and a ZBL repulsion, on 780 impacts of Ar at 25 to 75 eV on 13 surfaces, against cells of about 800 to 1,500 atoms, which for the amorphous ones were wider but no deeper. The projectile's fate was the same in 97%, and the energy that it kept differed by a mean 0.4% of the impact's. Where either cell lost an atom off its top, both lost as many in about 70%. The counts of broken bonds differed by 28% of their mean. In r²SCAN this method passed our check against measured scattering and trapping of noble gases on Pt and W, which doesn't test damage or sputtering. For Xe of 4 to 14 eV on Pt(111), the 89 of 96 trajectories that left at the measured angles lost a mean 47% of their energy, against 53% measured at 800 K (Rettner, Barker and Bethune, Phys. Rev. Lett. 67, 2183 (1991), read off a later replot). Their mean error was 11% of the loss, and 34% of its larger changes, of which 94% had the right sign. That met the mark that we had set beforehand. Of He atoms of 8, 15 and 25 eV on W(100), in a narrower cell of 64 atoms with the c(2×2) reconstruction, 0 of 32, 4 of 32, 9 of 32 weren't reflected, which a thin slab and a short run overstate, against 1%, 6%, 20% measured (van Gorkum and Kornelsen, Radiat. Eff. 52, 25 (1980)). That met the mark that we had set beforehand.", "depths": "Depths count down from the host's top, which is the highest atom of its own elements in the slab at rest, outside any loose molecule, and are negative above that. Bonds are judged by distance.", "first_atoms_near_the_line_of_flight_in_r²SCAN": [{"atom": "Pt", "depth_Å": 0.0, "off_the_line_by_Å": 1.71, "bonded_to": "9 Pt", "its_shortest_bond_Å": 2.77, "Bader_charge_e": -0.05}, {"atom": "Pt", "depth_Å": 0.0, "off_the_line_by_Å": 0.47, "bonded_to": "9 Pt", "its_shortest_bond_Å": 2.77, "Bader_charge_e": -0.05}, {"atom": "Pt", "depth_Å": 2.33, "off_the_line_by_Å": 1.4, "bonded_to": "12 Pt", "its_shortest_bond_Å": 2.77, "Bader_charge_e": 0.04}, {"atom": "Pt", "depth_Å": 2.33, "off_the_line_by_Å": 1.86, "bonded_to": "12 Pt", "its_shortest_bond_Å": 2.77, "Bader_charge_e": 0.04}], "outcome_in_r²SCAN": "The Xe is reflected, and keeps 4.43 eV (65.2% of its energy). Nothing else leaves within 410 fs. No bond is left broken or new.", "the_trajectory_in_r²SCAN": {"fs": 410, "steps": 85, "the_projectile's_greatest_depth_Å": -1.91, "its_closest_approaches_Å": {"Pt": 2.24}, "what_came_clear": [{"what": "Xe", "through": "the top", "clear_after_fs": 350, "kinetic_energy_far_away_eV": 4.43, "degrees_from_the_normal": 55, "turned_by_degrees": 80, "cost_of_the_rest_of_its_way_when_taken_out_eV": 0.03}], "greatest_kinetic_energy_of_one_of_the_slab's_atoms_eV": {"Pt": {"in_the_trajectory": 0.92, "from_a_head-on_collision_of_two_free_atoms": 6.54}}, "where_the_energy_is_at_the_end_eV": {"the_motion_of_all_that_left": 4.43, "the_motion_of_all_that_stayed": 0.9, "potential_energy": 0.92, "taken_up_by_friction": 0.53, "lost_by_the_total's_error": 0.01}, "some_steps": {"columns": ["fs", "the projectile's depth, Å", "its kinetic energy, eV", "its nearest atom, Å", "the slab's kinetic energy, eV", "the potential energy, eV"], "rows": [[1.3, -4.38, 6.86, "Pt 4.46", 0.0, -0.06], [24.0, -3.87, 6.89, "Pt 3.99", 0.0, -0.1], [44.4, -3.4, 6.9, "Pt 3.64", 0.0, -0.11], [64.9, -2.94, 6.81, "Pt 3.15", 0.0, -0.02], [85.6, -2.49, 6.4, "Pt 2.63", 0.01, 0.37], [107.8, -2.08, 4.73, "Pt 2.26", 0.18, 1.88], [112.7, -2.02, 4.3, "Pt 2.24", 0.33, 2.17], [134.2, -1.91, 3.85, "Pt 2.44", 1.1, 1.82], [188.1, -2.31, 4.31, "Pt 2.59", 0.98, 1.48], [238.8, -3.05, 4.55, "Pt 3.37", 0.72, 1.43], [289.0, -3.8, 4.53, "Pt 4.07", 0.92, 1.21], [339.5, -4.56, 4.48, "Pt 4.64", 1.16, 0.88], [379.7, null, null, null, 1.1, 0.84]]}}, "the_hardest_collision": {"about": "The step with the greatest force on the projectile, before anything had left. Its potential energy counts from the slab at rest and the projectile far away, and is a single point in each method on r²SCAN's structures. ", "fs": 112.7, "depth_Å": -2.02, "nearest_atom": "Pt", "distance_Å": 2.24, "r²SCAN_force_eV_per_Å": 8.6, "the_projectile's_kinetic_energy_eV": 4.3, "potential_energy_eV": {"r²SCAN": 2.17, "r²SCAN+rVV10": 1.85, "PBEsol": 1.68, "RPBE": 2.91}, "the_methods'_spread": "1.23 eV, which is 18% of the impact's energy"}, "starting_structure": {"about": "36 atoms at and beneath the first contact, relaxed in r²SCAN. All places are in Cartesian Å, with x and y from the aim, and z from the host's top. The line of flight crosses x = y = 0 at z = 2.00.", "cell": [[14.422, 2.776, 0.0], [-9.615, 11.102, 0.0], [0.0, 0.0, 23.0]], "atoms": ["Pt -0.73 -0.32 0.00", "Pt -0.73 2.46 0.00", "Pt -3.13 1.07 0.00", "Pt 1.68 -1.71 0.00", "Pt -3.13 3.84 0.00", "Pt 4.08 2.46 0.00", "Pt 1.68 -4.48 0.00", "Pt 1.68 1.07 0.00", "Pt -3.13 -1.71 0.00", "Pt 1.68 3.84 0.00", "Pt -0.73 -3.09 0.00", "Pt -0.73 5.23 0.00", "Pt 4.08 -0.32 0.00", "Pt -5.54 -0.32 0.00", "Pt -5.54 2.46 0.00", "Pt -1.53 1.07 -2.33", "Pt 0.88 -0.32 -2.33", "Pt 0.88 2.46 -2.33", "Pt -1.53 -1.70 -2.33", "Pt -1.53 3.85 -2.33", "Pt -3.93 -0.32 -2.33", "Pt -3.93 2.46 -2.33", "Pt 3.28 1.07 -2.33", "Pt 0.88 -3.09 -2.33", "Pt 3.28 -1.70 -2.33", "Pt 0.88 5.24 -2.33", "Pt 3.28 3.85 -2.33", "Pt -3.93 -3.09 -2.33", "Pt -1.53 -4.48 -2.33", "Pt 0.07 1.07 -4.62", "Pt -2.33 -0.31 -4.62", "Pt -2.33 2.46 -4.62", "Pt 0.08 -1.70 -4.62", "Pt 0.08 3.85 -4.62", "Pt 2.48 -0.31 -4.62", "Pt 2.48 2.46 -4.62"]}, "run_times": ["r²SCAN relaxation in VASP (140 atoms): 4,048 s on 32 vCPUs (AMD EPYC).", "single points of a free atom or molecule in VASP, in several spin states (r²SCAN) (1 atoms): 139 s on 16 vCPUs (AMD EPYC).", "a leg of a r²SCAN trajectory in VASP (141 atoms): 8,034 s on 32 vCPUs (AMD EPYC).", "single points in VASP (r²SCAN, r²SCAN+rVV10, PBEsol, RPBE), 2 runs (140 to 141 atoms): 1,139 to 1,485 s each on 32 vCPUs (AMD EPYC, Intel Xeon).", "single points of a free atom or molecule in VASP, in several spin states (r²SCAN, r²SCAN+rVV10, PBEsol, RPBE) (1 atoms): 111 s on 16 vCPUs (AMD EPYC).", "r²SCAN single point in VASP, with Bader's charges by critic2 (140 atoms): 1,088 s on 32 vCPUs (Intel Xeon)."]}